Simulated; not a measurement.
{"formula": "Y4IrPd3", "space_group": "Pmm2", "property": "electric field gradients and quadrupole couplings", "method": {"name": "r²SCAN", "program": "our DFT code", "known_error": "These runs use's own PAW data, which differ from the ground state's."}, "notes": ["The gradients are for atoms at rest. Vzz is the tensor's principal value of largest size. A coupling is the size of eQVzz/h, for the isotope's tabulated quadrupole moment Q (Stone, IAEA, INDC(NDS)-0833, 2021). A site's number counts its element's sites in the structure's order.", "Spin–orbit coupling is left out, which can move the gradients at and beside Ir. In our tests it moved some heavy elements' by next to nothing, and Bi's in Bi₂Se₃ by over half."], "caution": "Some of these results are doubtful; see the notes after them.", "structure": {"cell": {"a": 3.736, "b": 4.492, "c": 10.497}, "sites": [["Y", "1a", 0, 0, 0], ["Y", "1b", 0, 0.5, 0.2661], ["Y", "1c", 0.5, 0, 0.4992], ["Y", "1d", 0.5, 0.5, 0.7831], ["Pd", "1a", 0, 0, 0.718], ["Pd", "1b", 0, 0.5, 0.5518], ["Pd", "1c", 0.5, 0, 0.2252], ["Ir", "1d", 0.5, 0.5, 0.0495]], "relaxed_in": "r²SCAN", "starting_structure": "a guess, made by putting other elements into a known structure and scaling its cell"}, "values": {"sites": {"Y1": {"Vzz_1e21_V_per_m2": 4.6, "asymmetry": 0.2}, "Y2": {"Vzz_1e21_V_per_m2": -0.86, "asymmetry": 0.45}, "Y3": {"Vzz_1e21_V_per_m2": -0.57, "asymmetry": 0.46}, "Y4": {"Vzz_1e21_V_per_m2": -1.21, "asymmetry": 0.94}, "Pd1": {"Vzz_1e21_V_per_m2": -7.19, "asymmetry": 0.26, "isotope": "105Pd", "quadrupole_coupling_size_MHz": 115, "highest_NQR_line_MHz": 34.0}, "Pd2": {"Vzz_1e21_V_per_m2": 4.84, "asymmetry": 0.92, "isotope": "105Pd", "quadrupole_coupling_size_MHz": 77.2, "highest_NQR_line_MHz": 20.7}, "Pd3": {"Vzz_1e21_V_per_m2": -5.75, "asymmetry": 0.76, "isotope": "105Pd", "quadrupole_coupling_size_MHz": 91.7, "highest_NQR_line_MHz": 25.2}, "Ir": {"Vzz_1e21_V_per_m2": -14.9, "asymmetry": 0.18, "Vzz_axis": "along b", "isotope": "191Ir", "quadrupole_coupling_size_MHz": 294, "highest_NQR_line_MHz": 148}}}, "ground_state": {"method": "r²SCAN", "program": "our DFT code", "energy_above_hull_meV_per_atom": 15, "magnetic_order": "none"}, "notes_on_the_results": {"notes": ["By Löwdin's projections in our DFT code, Ir's d orbitals hold 8.24 electrons, and dxy + dx²−y² − (dxz + dyz)/2 − dz² is 0.00, with z along the axis of Vzz. These counts move charge from anions to cations, so they compare only between sites with like neighbours, and to about 0.03 electron. A positive imbalance makes Vzz more positive, but uneven p orbitals, which aren't counted, often outweigh it.", "The gradient at Pd1, Pd2 and Pd3 is what is left of large parts that cancel. In our repeats of gradients over 0.3 × 10²¹ V/m² that passed our other checks, our DFT code's and VASP's sizes differed by over a quarter at 3 of 36 sites of Pd.", "The gradient at Ir is less sure than the known error says.", "At Y1, Y2, Y3, Y4, Pd1, Pd2 and Pd3, a coarser mesh of k-points may change the gradient by up to a quarter, or by 0.04 × 10²¹ V/m² where it is small.", "Where the asymmetry is near 1, Vzz's sign and axis say little."]}, "run_times": {"this_property": ["Our DFT code, r²SCAN single point with electric field gradients (8 atoms, 2,244 k-points): 3.9 min on 4 vCPUs (Intel Xeon).", "Our DFT code, r²SCAN single point with electric field gradients on a coarser k-mesh as a check (8 atoms, 1,080 k-points): 2.5 min on 4 vCPUs (Intel Xeon).", "Our DFT code, r²SCAN single point (8 atoms, 504 k-points): 56 s on 4 vCPUs (Intel Xeon).", "Together these used 29 vCPU-minutes."]}}